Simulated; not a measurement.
{"series": "Capture at the levels of C_N–v_N in β-Si₃N₄", "what_changes": "the charge", "about": "These values are gathered from the members' own records, and the series may have further members that aren't given here. A pair of members is compared in the methods that have both. The methods disagree on it if two put it in opposite orders, each by more than any stated margin, and it's otherwise too close to tell if one is within that margin. Signs are counted likewise. A percentage is null where the mean size is within the margin. Agreement between methods doesn't show that they're right.", "quantities": [{"quantity": "the level above the valence band, in eV", "methods_and_checks": ["DFT, in supercells of 120 to 224 sites, with the screened hybrid HSE06, r²SCAN with 1/ε∞ of exact exchange (DD-r²SCAN), the middle-range hybrid HISS and plain r²SCAN. Each has its own band edges and its own curves, along the line between the two charges' minima. A small v is a vacancy. HSE06's levels passed their lab check, missing 55 measured ones, mostly in Si, Ge and GaN, by 0.13 eV on average (10% of the gap), while HISS's and r²SCAN's failed it. HSE06's differences within a host missed by 0.14 eV, nearly their own mean size, its only three in oxides were about 0.4 eV too shallow, and no gate oxide or silicon nitride was checked."], "members": [{"member": "(+1/0)", "note": "It lies on site 1 of N's 2 kinds (3 Si at a mean 1.73 Å in the crystal) and site 2 of N's 2 kinds (3 Si at a mean 1.74 Å in the crystal). +1 is never the stable charge. Its own record has further notes.", "HSE06": 0.99, "DD-r²SCAN": 1.6, "r²SCAN": 0.5}, {"member": "(0/-1)", "note": "It lies on site 1 of N's 2 kinds (3 Si at a mean 1.73 Å in the crystal) and site 2 of N's 2 kinds (3 Si at a mean 1.74 Å in the crystal). Its own record has further notes.", "HSE06": 3.52, "DD-r²SCAN": 4.06, "HISS": 4.12, "r²SCAN": 2.85}, {"member": "(-2/-3)", "note": "It lies on site 2 of N's 2 kinds (3 Si at a mean 1.74 Å in the crystal) and site 2 of N's 2 kinds (3 Si at a mean 1.74 Å in the crystal). Its own record has further notes.", "HSE06": 5.6, "DD-r²SCAN": 6.17, "HISS": 6.25, "r²SCAN": 4.87}], "agreement": {"margin": 0.03, "all methods": {"on_each_member's_sign": {"disagree": 0}, "on_each_pair's_order": {"disagree": 0}}, "DD-r²SCAN against HSE06": {"on_each_member's_sign": {"disagree": 0}, "on_each_pair's_order": {"disagree": 0}, "mean_difference": 0.573, "mean_absolute_difference_as_percent_of_the_mean_size": 17.0, "mean_absolute_difference_in_changes_between_members_as_percent_of_their_mean_size": 1.5}, "r²SCAN against HSE06": {"on_each_member's_sign": {"disagree": 0}, "on_each_pair's_order": {"disagree": 0}, "mean_difference": -0.63, "mean_absolute_difference_as_percent_of_the_mean_size": 18.7, "mean_absolute_difference_in_changes_between_members_as_percent_of_their_mean_size": 5.2}, "HISS against HSE06": {"on_each_member's_sign": {"disagree": 0}, "on_each_pair's_order": {"disagree": 0}, "mean_difference": 0.625, "mean_absolute_difference_as_percent_of_the_mean_size": 13.7, "mean_absolute_difference_in_changes_between_members_as_percent_of_their_mean_size": 2.4}}}, {"quantity": "the mean of the two charges' relaxation energies, in eV", "methods_and_checks": ["DFT, in supercells of 120 to 224 sites, with the screened hybrid HSE06, r²SCAN with 1/ε∞ of exact exchange (DD-r²SCAN), the middle-range hybrid HISS and plain r²SCAN. Each has its own band edges and its own curves, along the line between the two charges' minima. A small v is a vacancy. These missed their lab check: 20 in HSE06, mostly in GaN, were too large by 0.17 eV on average (53% of their mean), as an offset and not a factor, though changes within a host were good to 28%."], "members": [{"member": "(+1/0)", "note": "It lies on site 1 of N's 2 kinds (3 Si at a mean 1.73 Å in the crystal) and site 2 of N's 2 kinds (3 Si at a mean 1.74 Å in the crystal). +1 is never the stable charge. Its own record has further notes. r²SCAN's rests on an extended curve.", "HSE06": 0.97, "DD-r²SCAN": 1.08, "r²SCAN": 0.84}, {"member": "(0/-1)", "note": "It lies on site 1 of N's 2 kinds (3 Si at a mean 1.73 Å in the crystal) and site 2 of N's 2 kinds (3 Si at a mean 1.74 Å in the crystal). Its own record has further notes.", "HSE06": 1.37, "DD-r²SCAN": 1.45, "HISS": 1.52, "r²SCAN": 1.28}, {"member": "(-2/-3)", "note": "It lies on site 2 of N's 2 kinds (3 Si at a mean 1.74 Å in the crystal) and site 2 of N's 2 kinds (3 Si at a mean 1.74 Å in the crystal). Its own record has further notes.", "HSE06": 0.85, "DD-r²SCAN": 0.92, "HISS": 0.93, "r²SCAN": 0.83}], "agreement": {"margin": 0.03, "all methods": {"on_each_member's_sign": {"disagree": 0}, "on_each_pair's_order": {"disagree": 0}}, "DD-r²SCAN against HSE06": {"on_each_member's_sign": {"disagree": 0}, "on_each_pair's_order": {"disagree": 0}, "mean_difference": 0.0867, "mean_absolute_difference_as_percent_of_the_mean_size": 8.2, "mean_absolute_difference_in_changes_between_members_as_percent_of_their_mean_size": 7.7}, "r²SCAN against HSE06": {"on_each_member's_sign": {"disagree": 0}, "on_each_pair's_order": {"disagree": 0}, "mean_difference": -0.08, "mean_absolute_difference_as_percent_of_the_mean_size": 7.5, "mean_absolute_difference_in_changes_between_members_as_percent_of_their_mean_size": 21.2}, "HISS against HSE06": {"on_each_member's_sign": {"disagree": 0}, "on_each_pair's_order": {"disagree": 0}, "mean_difference": 0.115, "mean_absolute_difference_as_percent_of_the_mean_size": 10.4, "mean_absolute_difference_in_changes_between_members_as_percent_of_their_mean_size": 13.5}}}, {"quantity": "the classical barrier to capturing an electron, in eV, where the level is in the gap and the curves give one under 2.5", "methods_and_checks": ["DFT, in supercells of 120 to 224 sites, with the screened hybrid HSE06, r²SCAN with 1/ε∞ of exact exchange (DD-r²SCAN), the middle-range hybrid HISS and plain r²SCAN. Each has its own band edges and its own curves, along the line between the two charges' minima. A small v is a vacancy. These missed their lab check: half of 16 in HSE06 were 0.12 to 2.3 eV where the measured activation energy is under 0.09, so a high one doesn't show that the real capture is slow."], "members": [{"member": "(+1/0)", "note": "It lies on site 1 of N's 2 kinds (3 Si at a mean 1.73 Å in the crystal) and site 2 of N's 2 kinds (3 Si at a mean 1.74 Å in the crystal). +1 is never the stable charge. Its own record has further notes. HSE06's is over 2.5."}, {"member": "(0/-1)", "note": "It lies on site 1 of N's 2 kinds (3 Si at a mean 1.73 Å in the crystal) and site 2 of N's 2 kinds (3 Si at a mean 1.74 Å in the crystal). Its own record has further notes. HSE06's, DD-r²SCAN's, HISS's and r²SCAN's rest on an extended curve.", "HSE06": 0.09, "r²SCAN": 0.08}, {"member": "(-2/-3)", "note": "It lies on site 2 of N's 2 kinds (3 Si at a mean 1.74 Å in the crystal) and site 2 of N's 2 kinds (3 Si at a mean 1.74 Å in the crystal). Its own record has further notes.", "DD-r²SCAN": 0.0, "HISS": 0.08}]}, {"quantity": "the classical barrier to capturing a hole, in eV, where the level is in the gap and the curves give one under 2.5", "methods_and_checks": ["DFT, in supercells of 120 to 224 sites, with the screened hybrid HSE06, r²SCAN with 1/ε∞ of exact exchange (DD-r²SCAN), the middle-range hybrid HISS and plain r²SCAN. Each has its own band edges and its own curves, along the line between the two charges' minima. A small v is a vacancy. These missed their lab check: half of 16 in HSE06 were 0.12 to 2.3 eV where the measured activation energy is under 0.09, so a high one doesn't show that the real capture is slow."], "members": [{"member": "(+1/0)", "note": "It lies on site 1 of N's 2 kinds (3 Si at a mean 1.73 Å in the crystal) and site 2 of N's 2 kinds (3 Si at a mean 1.74 Å in the crystal). +1 is never the stable charge. Its own record has further notes. HSE06's and r²SCAN's rest on an extended curve.", "HSE06": 0.0, "r²SCAN": 0.04}, {"member": "(0/-1)", "note": "It lies on site 1 of N's 2 kinds (3 Si at a mean 1.73 Å in the crystal) and site 2 of N's 2 kinds (3 Si at a mean 1.74 Å in the crystal). Its own record has further notes. HSE06's is over 2.5."}, {"member": "(-2/-3)", "note": "It lies on site 2 of N's 2 kinds (3 Si at a mean 1.74 Å in the crystal) and site 2 of N's 2 kinds (3 Si at a mean 1.74 Å in the crystal). Its own record has further notes. HSE06's is over 2.5."}]}]}